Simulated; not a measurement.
{"material": "amorphous As₃₆Ga₆Te₅₈", "family": "infrared chalcogenide glasses", "design": {"base": "Te", "second": "Ga", "second_percent": 6, "third": "As", "third_percent": 36, "fourth": null, "fourth_percent": 0}, "nominal_atomic_percent": {"As": 36.0, "Ga": 6.0, "Te": 58.0}, "method": "A learned potential (a NEP) cooled 6 melts of about 100 atoms (starting temperature 1200 K) at 0.7 K/ps, under 0.3 GPa, and another, PET-MAD, annealed them. r²SCAN+rVV10 then relaxed each glass's atoms and volume at 0 K. The melts were cooled under a load, which was chosen to bring six trial glasses near their measured densities. So fast a quench leaves more disorder than a real glass has, and the composition may really crystallise or unmix. VASP then calculated the cells in r²SCAN+rVV10 at one k-point, without spin. A cell counts as relaxed if no force is over 0.15 eV/Å. A learned potential proposes how the ions follow a strain or a field, and directions in which it slides are pinned. That can leave one cell's modulus a fifth too high. The moduli are Voigt's averages, an upper bound. Neighbours are counted within 0.4 Å of the sum of their covalent radii but not across four-membered rings, and their means are over the atoms. The mean bond length averages each kind of bond's median. The formation energy is from the elements' crystals and molecules, whose runs had their own cutoff and k-meshes, with no correction. The electrons' responses are plain r²SCAN's. The spectrum is of independent electrons on a finer mesh, with the empty bands raised by HSE06's shift. Tauc's line is fitted where α is 100,000 to 400,000 per cm. The index is at 1550 nm, from that spectrum alone. The index leaves out the defects' absorption, below the Tauc gap or under 0.25 eV in r²SCAN. A nearly gapless cell's index can be a fifth from the others'.", "check_against_measurements": {"summary": "Against measurements on chalcogenide films and glasses, this method's mean error, and its root-mean-square error in a change, were: density 3% low and 4% (32 cases, and 1 with no value); Young's modulus 14% low and 20% (32 cases); index 7% high and 11% (18 cases); dielectric constant κ 4% high and 24% (8 cases, and 2 with no value); Tauc gap 22% low and 29% (27 cases). Over amorphous materials of all sorts, they were 1% high and 2% for 50 bond lengths, and 1% high and 13% for 53 coordination numbers. Between like materials the Tauc gap did no better than predicting no change. There were too few cases to judge dielectric constant κ. No formation energy or thermal conductivity was compared.", "properties": {"density": {"bar": "met", "least_change_taken_as_resolved": "10%"}, "Young's modulus": {"bar": "missed, with an error in a change of 20%, against a bar of 13% and 44% for predicting no change", "least_change_taken_as_resolved": "22%"}, "refractive index": {"bar": "missed, with an error in a change of 11%, against a bar of 3.5% and 22% for predicting no change", "least_change_taken_as_resolved": "13%"}, "mean bond length": {"bar": "missed, with an error in a change of 2.7% among films, against a bar of 2% and 22% for predicting no change", "least_change_taken_as_resolved": "4%"}, "mean coordination number": {"bar": "missed, with an error in a change of 13% (15% among films), against a bar of 10% and 69% for predicting no change", "least_change_taken_as_resolved": "17%"}}, "failed": {"Tauc gap, between like materials": "an error in a change of 29%, against a bar of 9% and 24% for predicting no change"}}, "remarks": ["Tauc's line is fitted to the cells' mean r²SCAN spectrum of independent electrons, raised by that much, where α is 100,000 to 400,000 cm⁻¹."], "caution": "Some of these results are doubtful; see the notes after them.", "density_g_per_cm3": {"mean": 5.377, "standard_error": 0.026, "cells": 6}, "youngs_modulus_gpa": {"mean": 21.495, "standard_error": 0.738, "cells": 6}, "refractive_index": {"mean": 4.31, "standard_error": 0.048, "cells": 4}, "static_dielectric_constant": {"mean": 28.912, "standard_error": 2.429, "cells": 2}, "tauc_gap_ev": {"mean": 0.781, "standard_error": 0.035, "cells": 4}, "mean_coordination": {"mean": 2.6, "standard_error": 0.023, "cells": 6}, "mean_bond_length_angstrom": {"mean": 2.649, "standard_error": 0.004, "cells": 6}, "formation_energy_ev_per_atom": {"mean": 0.053, "standard_error": 0.002, "cells": 6}, "reuss_lower_bound_on_youngs_modulus_gpa": 20.126, "neighbours": {"As": {"As": {"number": 1.296, "median_distance_angstrom": 2.504}, "Te": {"number": 1.713, "median_distance_angstrom": 2.649}}, "Ga": {"As": {"number": 0.111, "median_distance_angstrom": 2.484}, "Te": {"number": 3.889, "median_distance_angstrom": 2.641}}, "Te": {"As": {"number": 1.063, "median_distance_angstrom": 2.649}, "Ga": {"number": 0.402, "median_distance_angstrom": 2.641}, "Te": {"number": 0.724, "median_distance_angstrom": 2.827}}}, "spectrum": {"note": "Near and below the gap it includes the defect states that so fast a quench leaves.", "photon_energy_ev": [0.3, 0.8, 1.3, 1.8, 2.3, 2.8, 3.3, 3.8], "epsilon_2": [0.0, 3.728, 6.453, 12.43, 15.419, 15.877, 14.71, 13.032]}, "notes_on_the_results": {"remarks": ["Cell 3 gave no response to a field. Its gap in r²SCAN is under 0.25 eV, which is too narrow for a finite field.", "Cell 4 gave no response to a field. The electrons didn't reach self-consistency.", "Cell 1's response to a field is kept, but is doubtful. Its gap in r²SCAN is under 0.25 eV on the spectrum's finer mesh, and defect levels often inflate such a cell's ε∞, which here is 16.6.", "Where a cell's gap on that mesh is over 0.25 eV, ε∞ is 15.5.", "HSE06's highest filled and lowest empty levels at Γ, which may be a defect's, lie 0.55, 0.91, 0.23, 0.75 eV apart in the cells. It puts the six levels on each side of the gap 0.32 eV further apart, on average, than r²SCAN does.", "The cells' own indices are 4.417, 4.213, 4.375, 4.281, and those cells' mean density is 5.358 g/cm³.", "These cells' mean spectrum absorbs at the index's wavelength (α is about 40,000 cm⁻¹), so that figure is the real part."]}, "run_times": ["melt and quench on a learned NEP in LAMMPS, and an anneal on PET-MAD-S 1.6, 6 runs (100 atoms): 1,053 to 1,246 s each on 4 vCPUs (AMD EPYC).", "r²SCAN+rVV10 relaxation in VASP, 6 runs (100 atoms): 1,654 to 3,604 s each on 16 vCPUs (AMD EPYC, Intel Xeon).", "r²SCAN response to a field in VASP, 2 runs (100 atoms): 4,539 to 6,767 s each on 16 vCPUs (AMD EPYC).", "r²SCAN+rVV10 force constants in VASP, 2 runs (100 atoms): 801 to 949 s each on 16 vCPUs (AMD EPYC, Intel Xeon).", "r²SCAN+rVV10 elastic constants in VASP, 6 runs (100 atoms): 1,098 to 1,732 s each on 16 vCPUs (AMD EPYC, Intel Xeon).", "HSE06 levels in VASP, 4 runs (100 atoms): 189 to 274 s each on 16 vCPUs (AMD EPYC, Intel Xeon).", "r²SCAN optical spectrum in VASP, 4 runs (100 atoms): 738 to 1,061 s each on 16 vCPUs (AMD EPYC).", "r²SCAN response to a field in VASP, with no result, 2 runs: 64 to 9,202 s each on 16 vCPUs (AMD EPYC, Intel Xeon)."]}